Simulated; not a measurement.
{"formula": "BaHgPaCl6", "space_group": "P-31c", "property": "relaxed structure and formation energy", "method": {"name": "r²SCAN+rVV10", "program": "dft", "known_error": "On compounds of Pa to Cm in our tests, with or without rVV10, it missed over 50 measured formation enthalpies by 0.07 to 0.08 eV per atom and 147 volumes by 2.2% on average. Its competing phases and elements may have used any of our builds. Put on one zero, their energies agreed within 0.13 meV per atom in nine of ten, but about one magnetic run in fifty ended in another state."}, "notes": ["A learned potential took the relaxation's first steps, and DFT finished it. No distortion of lower symmetry was looked for, except any that an order of spins or orbitals brings, so the crystal may be unstable against one.", "The values with spin–orbit coupling rest on a further run, with no atom moved and the spins started along c. All the others leave it out. With Pa to Cm we haven't tested the coupling's effect on the formation energy against measurement, and it can differ much between functionals and between programs.", "The hull is built from a list of measured and predicted phases of these elements, in the same method. Most of those were relaxed by a learned potential and then loosely by DFT, which in a few left the potential's cell as it was.", "In our tests the cohesive energies of Th to Cm missed by up to 1 eV per atom.", "Our list of phases has no other structure of this formula, so none was compared.", "Few compounds of Pa have been made, so a missing competing phase is likelier than usual.", "A partly filled 5f shell has several states in r²SCAN, and a calculation can end in one that is up to 0.1 eV per atom above the lowest, with another gap and another ranking of the magnetic orders.", "The moments on protactinium are the spins alone, without the orbital moment, which opposes the spin and is usually as large or larger. The real moments on protactinium, and their order, may be quite different, or they may vanish.", "Protactinium has no stable isotope, so this crystal is radioactive.", "With spin–orbit coupling a gap in r²SCAN+rVV10 is usually too narrow, so it needn't be nearer the real one than the gap without.", "r²SCAN+rVV10 can choose the wrong magnetic order, or give one to a crystal that really has none."], "caution": "Some of these results are doubtful; see the notes after them.", "values": {"formation_energy_eV_per_atom": -2.139, "energy_above_hull_meV_per_atom": 146, "cohesive_energy_eV_per_atom": 4.11, "band_gap_eV": 1.28, "gap_is_direct": false, "least_direct_gap_eV": 1.3, "density_g_per_cm3": 3.87, "volume_Å3_per_atom": 37.25, "magnetic_order": "ferromagnetic", "kind_of_order_is_decided_in_this_method": false, "net_moment_μB_per_formula_unit": 1.0, "formation_energy_with_spin_orbit_eV_per_atom": -2.127, "band_gap_with_spin_orbit_eV": 1.01, "dimensions_of_bonding": 3, "is_polar": false, "nearest_neighbours_Å": {"Pa–Cl": 2.65, "Ba–Cl": 3.09, "Hg–Cl": 3.46}, "neighbours": {"Ba": "6 Cl at 3.09 Å", "Hg": "6 Cl at 3.46 Å [HgCl₆ octahedron, angles 80 to 100°]", "Pa": "6 Cl at 2.65 Å [PaCl₆ octahedron, angles 83 to 97°]", "Cl": "1 Pa at 2.65 Å, 1 Ba at 3.09 Å and 1 Hg at 3.46 Å"}, "lowest_mixture_of_other_formulas": [{"formula": "PaCl4", "space_group": "I4_1/amd", "share_of_atoms": 0.556, "formation_energy_eV_per_atom": -2.295, "structure_is_from": "the Materials Project"}, {"formula": "BaCl2", "space_group": "Pnma", "share_of_atoms": 0.333, "formation_energy_eV_per_atom": -3.03, "structure_is_from": "the Materials Project"}, {"formula": "Hg", "share_of_atoms": 0.111}], "energy_above_that_mixture_meV_per_atom": 146}, "structure": {"cell": {"a": 7.845, "c": 12.577}, "sites": [["Ba", "2c", "1/3", "2/3", 0.25], ["Hg", "2b", 0, 0, 0], ["Pa", "2d", "2/3", "1/3", 0.25], ["Cl", "12i", 0.0407, 0.4084, 0.6288]], "relaxed_in": "r²SCAN+rVV10", "before_relaxation": {"source": "a calculated one from the Alexandria database", "space_group": "P-31c", "cell": {"a": 7.827, "c": 16.614}, "sites": [["Ba", "2c", "1/3", "2/3", 0.25], ["Hg", "2b", 0, 0, 0], ["Pa", "2d", "2/3", "1/3", 0.25], ["Cl", "12i", 0.0425, 0.3985, 0.6591]]}}, "notes_on_the_results": {"notes": ["The crystal's relaxation moved far from the starting structure.", "Through its 6 Cl, Ba shares edges with 3 Pa, and corners with 6 Hg. Through its 6 Cl, Hg shares corners with 6 Ba and 6 Pa. Through its 6 Cl, Pa shares edges with 3 Ba, and corners with 6 Hg.", "The crystal's strongest bonds, judged by their lengths, formed layers before its relaxation, and now form a three-dimensional network. A bond that joins them, Hg–Cl, has shortened from 3.97 to 3.46 Å.", "The formation energy is relative to bcc Ba, solid Hg, tetragonal Pa and Cl₂ molecules.", "The magnetic order is undecided, since the lowest states are too close to rank with confidence. The spins lie 7.7 Å or more apart and hardly couple, so they would be paramagnetic at all but the lowest temperatures.", "The band gap is indirect, from Γ to M. Both edges of the gap belong to the majority spin. The least direct gap within one spin lies at M. r²SCAN puts the filled 5f levels of protactinium too high and the empty ones too low, so the real gap may be much wider than r²SCAN's, as it was by 1.5 to 2 eV in our tests of three dioxides."]}, "run_times": {"relaxation_and_ground_state": ["The learned potential PET-MAD, first guess at the structure, which DFT may not use (18 atoms): 11 s on 4 vCPUs (AMD EPYC).", "r²SCAN+rVV10 single point, 4 runs (18 atoms, 12 k-points): from 12 s (light settings) to 29 s (spin-polarised) on 4 vCPUs (Intel Xeon), summing to 89 s.", "r²SCAN+rVV10 single point, 9 runs (spin-polarised, light settings): from 7 s (18 atoms, 32 k-points) to 27 s (36 atoms, 16 k-points) on 16 vCPUs, summing to 2.5 min.", "r²SCAN+rVV10 relaxation, 4 runs (18 atoms, spin-polarised): from 7 s (18 k-points, 2 steps) to 27 s (12 k-points, 9 steps) on 16 vCPUs (Intel Xeon), summing to 79 s.", "r²SCAN+rVV10 single point with band energies, 3 runs (18 atoms, spin-polarised): from 10 s (12 k-points, bands at 14 k-points) to 22 s (75 k-points, bands at 34 k-points) on 16 vCPUs, summing to 50 s.", "r²SCAN+rVV10+SOC single point with band energies, 2 runs (18 atoms, 12 k-points): 32 s (bands at 14 k-points) and 51 s (with a search for the band edges over many further k-points) on 16 vCPUs (Intel Xeon).", "Together these used 1.7 vCPU-hours."]}}